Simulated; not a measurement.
{"formula": "Pd2PtAg2", "space_group": "R-3m", "property": "Bader charges", "method": {"name": "r²SCAN, with Bader's analysis of the density", "program": "our DFT code", "known_error": "In our tests on over 100 crystals, our DFT code's and VASP's mean charges of an element differed by 0.01 e in the median, and by about 0.3 e at most, in perchlorates, where our DFT code's match a calculation with all the electrons."}, "notes": ["A Bader charge is not an oxidation state: in a salt it's usually smaller, and in an alloy it also counts how the atoms share the space.", "Our own script averages the atoms' charges, and gives any maximum of the density on a bond between two like atoms of a non-metal or metalloid to those atoms.", "Electrons between the atoms, as in an electride, count as an atom's unless the density has a maximum there.", "The values leave out spin–orbit coupling."], "caution": "The crystal's structure or ground state is in some doubt; see the notes after the results.", "structure": {"cell": {"a": 2.802, "c": 34.822}, "sites": [["Pd", "6c", 0, 0, 0.3987], ["Pt", "3a", 0, 0, 0], ["Ag", "6c", 0, 0, 0.2015]], "relaxed_in": "r²SCAN", "starting_structure": "a calculated one from the Alexandria database"}, "values": {"mean_charges_e": {"Pd": -0.01, "Pt": -0.1, "Ag": 0.06}, "mean_basin_volumes_Å3": {"Pd": 15.3, "Pt": 16.4, "Ag": 15.9}}, "ground_state": {"method": "r²SCAN", "program": "our DFT code", "energy_above_hull_meV_per_atom": 41, "magnetic_order": "ferromagnetic", "kind_of_order_is_decided_in_this_method": false}, "notes_on_the_results": {"notes": ["The remaining notes are on the crystal's structure and ground state.", "The magnetic order is undecided, since the lowest states are too close to rank with confidence. DFT often gives a metal weak moments that the real one lacks, so this one's may not be real.", "Spin–orbit coupling takes the ground state's density of states at the Fermi level from 0.74 to 0.91 per eV per atom. So large a change may come from a sharp peak, and is then unreliable.", "Spin–orbit coupling takes the ground state's largest spin moment from 0.32 to 0.19 μB."]}, "run_times": {"this_property": ["Our DFT code, r²SCAN single point with Bader charges (5 atoms, 1,352 k-points, spin-polarised): 70 s on 4 vCPUs (AMD EPYC)."]}}